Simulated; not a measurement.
{"formula": "SrAlSi", "space_group": "P-6m2", "property": "surface energy and work function", "of": {"face": "(1 0 -1 1)", "terminations": ["Al, with Sr at 0.49 Å beneath it as cut", "Si, with Sr at 0.49 Å beneath it as cut"]}, "method": {"name": "r²SCAN on a slab", "program": "dft", "known_error": "In our r²SCAN tests, work functions were 0.2 eV too low on average and up to 0.7 (37 faces of 16 crystals), and five elements' mean surface energies within 21% of measurement; compounds' are untested."}, "notes": ["The surface stress is rough: in our test on one face of a metal, it went from 0.8 to 1.9 N/m with the mesh and the thickness.", "The cut breaks 11.7 Sr–Al (3.42 Å), 11.7 Sr–Si (3.42 Å) and 3.9 Al–Si (2.46 Å) bonds per nm², for the two new faces together.", "The slab's two sides differ, so its energy and stress are their means, and any pair of numbers is in the order of the terminations.", "The slab is bare and stoichiometric. A learned potential (PET-OMat) chose its cut and starting positions, from which r²SCAN relaxed it, with its middle held. A reconstruction may have been missed, and no other thickness was tried."], "structure": {"cell": {"a": 4.257, "c": 4.763}, "sites": [["Sr", "1a", 0, 0, 0], ["Al", "1d", "1/3", "2/3", 0.5], ["Si", "1f", "2/3", "1/3", 0.5]], "relaxed_in": "r²SCAN", "starting_structure": "a calculated one from the Materials Project", "slab": {"atoms": 15, "thickness_A": 14.6, "surface_cell": {"a": 4.26, "b": 6.39, "gamma": 70.5}}}, "values": {"mean_surface_energy_J_per_m2": 0.74, "work_function_eV": [3.5, 3.61], "mean_tensile_surface_stress_averaged_over_directions_N_per_m": 0.7, "outer_atoms_move_out_from_slab_middle_A": [{"Al": -0.08}, {"Si": -0.14}]}, "ground_state": {"method": "r²SCAN", "program": "dft", "energy_above_hull_meV_per_atom": 0, "magnetic_order": "none"}, "run_times": {"this_property": ["The learned potential PET-OMat, first guess at the structure, which DFT may not use (3 atoms): 10 s on 4 vCPUs (AMD EPYC).", "The learned potential PET-OMat, screening and relaxations of candidate slabs, 3 runs (at most 112 atoms): from 19 s (1 face) to 86 s (12 faces) on 16 vCPUs, summing to 2.2 min.", "r²SCAN relaxation in a fixed cell (15 atoms, 81 k-points, cell with vacuum, 5 steps): 4 s on one H100 GPU.", "r²SCAN relaxation in a fixed cell, 4 runs (cell with vacuum): from 12 s (9 atoms, 81 k-points, 6 steps) to 33 s (24 atoms, 36 k-points, 5 steps) on 16 vCPUs (AMD EPYC), summing to 1.7 min.", "r²SCAN single point, 5 runs: from 14 s (3 atoms, 2,366 k-points) to 2.7 min (15 atoms, 169 k-points, cell with vacuum) on 4 vCPUs, summing to 5.5 min.", "r²SCAN single point, 4 runs: from 13 s (6 atoms, 1,456 k-points) to 35 s (18 atoms, 104 k-points, cell with vacuum) on 16 vCPUs (AMD EPYC), summing to 1.7 min.", "Together these used 1.9 vCPU-hours and 4 s of an H100.", "These runs were for 5 cuts of its faces together."]}}